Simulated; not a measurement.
{"material": "amorphous Y₀.₉Si₀.₁O₁.₃₃N₀.₁₅ on GaN", "family": "amorphous insulators on GaN and silicon carbide", "design": {"channel": "GaN", "host": "Y", "guest": "Si", "share": 0.1, "nitrogen": 0.1}, "what": "one periodic stack of amorphous Y₀.₉Si₀.₁O₁.₃₃N₀.₁₅ and GaN(0001), with two interfaces", "formula": "Ga120Y39H18N127O65Si4", "method": "Quenched from the melt with the learned potential PET-MAD, and partly relaxed in r²SCAN with the channel's inner planes held. The barriers use this stack's line-up, HSE06 edges for the channel, and dielectric-dependent PBE0 edges for the vibrating glass. The channel is two mirrored halves, whose backs are capped with hydrogen and face each other across a gap.", "check_against_measurements": {"summary": "Barriers for holes were compared with 18 photoemission values from three groups, mostly of simple oxides on GaN. A change of insulator within one group's values was 0.63 eV off, against 1.03 eV for predicting no change, but among the metal oxides alone it was hardly better than predicting no change. Barriers for electrons failed the same check (1.6 eV off, no better than no change), and oxynitrides, the interface's own dipole and the other properties are unchecked.", "properties": {"barrier for holes": {"bar": "missed, with an error in a change of 0.63 eV, where 0.5 was allowed and predicting no change gives 1.03", "least_change_taken_as_resolved": "0.65 eV"}}, "failed": {"barrier for electrons": "an error in a change of 1.63 eV, against a bar of 0.50 and 1.60 for predicting no change"}}, "known_limit": "Against 12 measured cases on GaN and SiC, ten of this method's conduction edges were within about 0.8 eV, as often high as low. MgO's was about 3 eV too low, and that of an oxide of Al and Ti 1.5 eV too high. So a change in the barrier for electrons between insulators was no better than predicting none.", "caveats": ["By our own rule, a cell is partly crystallised if its cations' strongest Bragg peak is over half a perfect crystal's. Glassy ones have 0.15 to 0.4 of it, and some lie between.", "The hybrid's gaps of these glasses can miss those of real films by about 2 eV either way. Silica's is 9.9 eV against a measured 8.9 (Afanas'ev and Stesmans, 2000), and MgO's barriers on GaN are 2.3 eV for holes and 0.1 for electrons, against a measured 1.2 and 2.8 (Supardan and colleagues, 2019)."], "quench_ps": 13.8, "partly_crystallised": false, "strongest_bragg_peak_of_the_cations": 0.302, "barriers_ev": {"electrons": 2.01, "holes": -0.449}, "r2scan_gap_at_one_k_point_ev": 0.28, "largest_force_left_ev_angstrom": 0.563, "structure_from_learned_potential": {"lattice_angstrom": [[9.567, 5.524, 0.0], [-9.567, 5.524, 0.0], [0.0, 0.0, 46.678]], "sites_fractional": [["Ga", 0.9904, 0.4898, 0.6036], ["Ga", 0.1603, 0.8281, 0.6021], ["Ga", 0.9959, 0.0024, 0.601], ["Ga", 0.1691, 0.336, 0.5987], ["Ga", 0.324, 0.6656, 0.6027], ["Ga", 0.3284, 0.1604, 0.6015], ["Ga", 0.4979, 0.5005, 0.6023], ["Ga", 0.6628, 0.8325, 0.5977], ["Ga", 0.4979, 0.9969, 0.5993], ["Ga", 0.6619, 0.3359, 0.6014], ["Ga", 0.8331, 0.6679, 0.6027], ["Ga", 0.8226, 0.1642, 0.6027], ["N", 0.1557, 0.66, 0.5884], ["N", 0.3285, 0.993, 0.5877], ["N", 0.165, 0.1651, 0.5872], ["N", 0.3339, 0.5051, 0.5871], ["N", 0.4925, 0.828, 0.5867], ["N", 0.4933, 0.3311, 0.5876], ["N", 0.6664, 0.666, 0.5875], ["N", 0.83, 0.0023, 0.587], ["N", 0.6614, 0.1677, 0.5873], ["N", 0.8314, 0.501, 0.5883], ["N", 0.9985, 0.8359, 0.5881], ["N", 0.9936, 0.3272, 0.5882], ["Ga", 0.1651, 0.6654, 0.5462], ["Ga", 0.3323, 0.9989, 0.5455], ["Ga", 0.1668, 0.1662, 0.5453], ["Ga", 0.3344, 0.5017, 0.5455], ["Ga", 0.4981, 0.8318, 0.545], ["Ga", 0.4991, 0.3331, 0.5458], ["Ga", 0.6669, 0.6657, 0.5455], ["Ga", 0.8338, 0.0013, 0.5452], ["Ga", 0.6666, 0.1673, 0.5454], ["Ga", 0.8337, 0.5006, 0.5461], ["Ga", 0.9998, 0.8334, 0.5459], ["Ga", 0.9986, 0.3327, 0.5459], ["N", 0.0, 0.5, 0.5317], ["N", 0.1667, 0.8333, 0.5317], ["N", 0.0, 0.0, 0.5317], ["N", 0.1667, 0.3333, 0.5317], ["N", 0.3333, 0.6667, 0.5317], ["N", 0.3333, 0.1667, 0.5317], ["N", 0.5, 0.5, 0.5317], ["N", 0.6667, 0.8333, 0.5317], ["N", 0.5, 0.0, 0.5317], ["N", 0.6667, 0.3333, 0.5317], ["N", 0.8333, 0.6667, 0.5317], ["N", 0.8333, 0.1667, 0.5317], ["Ga", 0.0, 0.5, 0.4898], ["Ga", 0.1667, 0.8333, 0.4898], ["Ga", 0.0, 0.0, 0.4898], ["Ga", 0.1667, 0.3333, 0.4898], ["Ga", 0.3333, 0.6667, 0.4898], ["Ga", 0.3333, 0.1667, 0.4898], ["Ga", 0.5, 0.5, 0.4898], ["Ga", 0.6667, 0.8333, 0.4898], ["Ga", 0.5, 0.0, 0.4898], ["Ga", 0.6667, 0.3333, 0.4898], ["Ga", 0.8333, 0.6667, 0.4898], ["Ga", 0.8333, 0.1667, 0.4898], ["N", 0.1667, 0.6667, 0.4761], ["N", 0.3333, 1.0, 0.4761], ["N", 0.1667, 0.1667, 0.4761], ["N", 0.3333, 0.5, 0.4761], ["N", 0.5, 0.8333, 0.4761], ["N", 0.5, 0.3333, 0.4761], ["N", 0.6667, 0.6667, 0.4761], ["N", 0.8333, 1.0, 0.4761], ["N", 0.6667, 0.1667, 0.4761], ["N", 0.8333, 0.5, 0.4761], ["N", 0.0, 0.8333, 0.4761], ["N", 1.0, 0.3333, 0.4761], ["Ga", 0.1667, 0.6667, 0.4342], ["Ga", 0.3333, 1.0, 0.4342], ["Ga", 0.1667, 0.1667, 0.4342], ["Ga", 0.3333, 0.5, 0.4342], ["Ga", 0.5, 0.8333, 0.4342], ["Ga", 0.5, 0.3333, 0.4342], ["Ga", 0.6667, 0.6667, 0.4342], ["Ga", 0.8333, 1.0, 0.4342], ["Ga", 0.6667, 0.1667, 0.4342], ["Ga", 0.8333, 0.5, 0.4342], ["Ga", 0.0, 0.8333, 0.4342], ["Ga", 1.0, 0.3333, 0.4342], ["N", 0.0, 0.5, 0.4205], ["N", 0.1667, 0.8333, 0.4205], ["N", 0.0, 0.0, 0.4205], ["N", 0.1667, 0.3333, 0.4205], ["N", 0.3333, 0.6667, 0.4205], ["N", 0.3333, 0.1667, 0.4205], ["N", 0.5, 0.5, 0.4205], ["N", 0.6667, 0.8333, 0.4205], ["N", 0.5, 0.0, 0.4205], ["N", 0.6667, 0.3333, 0.4205], ["N", 0.8333, 0.6667, 0.4205], ["N", 0.8333, 0.1667, 0.4205], ["Ga", 0.0, 0.5, 0.3785], ["Ga", 0.1667, 0.8333, 0.3785], ["Ga", 0.0, 0.0, 0.3785], ["Ga", 0.1667, 0.3333, 0.3785], ["Ga", 0.3333, 0.6667, 0.3785], ["Ga", 0.3333, 0.1667, 0.3785], ["Ga", 0.5, 0.5, 0.3785], ["Ga", 0.6667, 0.8333, 0.3785], ["Ga", 0.5, 0.0, 0.3785], ["Ga", 0.6667, 0.3333, 0.3785], ["Ga", 0.8333, 0.6667, 0.3785], ["Ga", 0.8333, 0.1667, 0.3785], ["N", 0.1667, 0.6667, 0.3648], ["N", 0.3333, 1.0, 0.3648], ["N", 0.1667, 0.1667, 0.3648], ["N", 0.3333, 0.5, 0.3648], ["N", 0.5, 0.8333, 0.3648], ["N", 0.5, 0.3333, 0.3648], ["N", 0.6667, 0.6667, 0.3648], ["N", 0.8333, 1.0, 0.3648], ["N", 0.6667, 0.1667, 0.3648], ["N", 0.8333, 0.5, 0.3648], ["N", 0.0, 0.8333, 0.3648], ["N", 1.0, 0.3333, 0.3648], ["H", 0.3333, 1.0, 0.343], ["H", 0.1667, 0.1667, 0.343], ["H", 0.3333, 0.5, 0.343], ["H", 0.5, 0.8333, 0.343], ["H", 0.6667, 0.6667, 0.343], ["H", 0.6667, 0.1667, 0.343], ["H", 0.8333, 0.5, 0.343], ["H", 0.0, 0.8333, 0.343], ["H", 1.0, 0.3333, 0.343], ["Ga", 0.9998, 0.5012, 0.0079], ["Ga", 0.1686, 0.8393, 0.999], ["Ga", 0.0006, 0.0045, 0.9976], ["Ga", 0.1714, 0.3358, 0.9963], ["Ga", 0.3274, 0.6644, 0.9989], ["Ga", 0.334, 0.1688, 0.007], ["Ga", 0.5019, 0.5061, 0.0005], ["Ga", 0.666, 0.8349, 0.0067], ["Ga", 0.5043, 0.0024, 0.0005], ["Ga", 0.6612, 0.3308, 0.9996], ["Ga", 0.8398, 0.673, 0.9986], ["Ga", 0.8356, 0.177, 0.9985], ["N", 0.1653, 0.6718, 0.0144], ["N", 0.3368, 0.0025, 0.0143], ["N", 0.1656, 0.1679, 0.0135], ["N", 0.3324, 0.5012, 0.0135], ["N", 0.4962, 0.8301, 0.0141], ["N", 0.4995, 0.3378, 0.0147], ["N", 0.6732, 0.6712, 0.0144], ["N", 0.8338, 0.0063, 0.0122], ["N", 0.6682, 0.1701, 0.0145], ["N", 0.8301, 0.5001, 0.0133], ["N", 0.0023, 0.8404, 0.0131], ["N", 0.0062, 0.3363, 0.0142], ["Ga", 0.1684, 0.669, 0.0565], ["Ga", 0.3337, 0.999, 0.0564], ["Ga", 0.165, 0.1671, 0.0559], ["Ga", 0.3324, 0.4996, 0.055], ["Ga", 0.4981, 0.8325, 0.0563], ["Ga", 0.5012, 0.335, 0.0566], ["Ga", 0.6677, 0.666, 0.0564], ["Ga", 0.8352, 0.0025, 0.0556], ["Ga", 0.6673, 0.1673, 0.0557], ["Ga", 0.8312, 0.5, 0.0561], ["Ga", 0.0005, 0.8345, 0.0549], ["Ga", 0.0013, 0.332, 0.0562], ["N", 0.0, 0.5, 0.0694], ["N", 0.1667, 0.8333, 0.0694], ["N", 0.0, 0.0, 0.0694], ["N", 0.1667, 0.3333, 0.0694], ["N", 0.3333, 0.6667, 0.0694], ["N", 0.3333, 0.1667, 0.0694], ["N", 0.5, 0.5, 0.0694], ["N", 0.6667, 0.8333, 0.0694], ["N", 0.5, 0.0, 0.0694], ["N", 0.6667, 0.3333, 0.0694], ["N", 0.8333, 0.6667, 0.0694], ["N", 0.8333, 0.1667, 0.0694], ["Ga", 0.0, 0.5, 0.1113], ["Ga", 0.1667, 0.8333, 0.1113], ["Ga", 0.0, 0.0, 0.1113], ["Ga", 0.1667, 0.3333, 0.1113], ["Ga", 0.3333, 0.6667, 0.1113], ["Ga", 0.3333, 0.1667, 0.1113], ["Ga", 0.5, 0.5, 0.1113], ["Ga", 0.6667, 0.8333, 0.1113], ["Ga", 0.5, 0.0, 0.1113], ["Ga", 0.6667, 0.3333, 0.1113], ["Ga", 0.8333, 0.6667, 0.1113], ["Ga", 0.8333, 0.1667, 0.1113], ["N", 0.1667, 0.6667, 0.125], ["N", 0.3333, 1.0, 0.125], ["N", 0.1667, 0.1667, 0.125], ["N", 0.3333, 0.5, 0.125], ["N", 0.5, 0.8333, 0.125], ["N", 0.5, 0.3333, 0.125], ["N", 0.6667, 0.6667, 0.125], ["N", 0.8333, 1.0, 0.125], ["N", 0.6667, 0.1667, 0.125], ["N", 0.8333, 0.5, 0.125], ["N", 0.0, 0.8333, 0.125], ["N", 1.0, 0.3333, 0.125], ["Ga", 0.1667, 0.6667, 0.1669], ["Ga", 0.3333, 1.0, 0.1669], ["Ga", 0.1667, 0.1667, 0.1669], ["Ga", 0.3333, 0.5, 0.1669], ["Ga", 0.5, 0.8333, 0.1669], ["Ga", 0.5, 0.3333, 0.1669], ["Ga", 0.6667, 0.6667, 0.1669], ["Ga", 0.8333, 1.0, 0.1669], ["Ga", 0.6667, 0.1667, 0.1669], ["Ga", 0.8333, 0.5, 0.1669], ["Ga", 0.0, 0.8333, 0.1669], ["Ga", 1.0, 0.3333, 0.1669], ["N", 0.0, 0.5, 0.1806], ["N", 0.1667, 0.8333, 0.1806], ["N", 0.0, 0.0, 0.1806], ["N", 0.1667, 0.3333, 0.1806], ["N", 0.3333, 0.6667, 0.1806], ["N", 0.3333, 0.1667, 0.1806], ["N", 0.5, 0.5, 0.1806], ["N", 0.6667, 0.8333, 0.1806], ["N", 0.5, 0.0, 0.1806], ["N", 0.6667, 0.3333, 0.1806], ["N", 0.8333, 0.6667, 0.1806], ["N", 0.8333, 0.1667, 0.1806], ["Ga", 0.0, 0.5, 0.2226], ["Ga", 0.1667, 0.8333, 0.2226], ["Ga", 0.0, 0.0, 0.2226], ["Ga", 0.1667, 0.3333, 0.2226], ["Ga", 0.3333, 0.6667, 0.2226], ["Ga", 0.3333, 0.1667, 0.2226], ["Ga", 0.5, 0.5, 0.2226], ["Ga", 0.6667, 0.8333, 0.2226], ["Ga", 0.5, 0.0, 0.2226], ["Ga", 0.6667, 0.3333, 0.2226], ["Ga", 0.8333, 0.6667, 0.2226], ["Ga", 0.8333, 0.1667, 0.2226], ["N", 0.1667, 0.6667, 0.2363], ["N", 0.3333, 1.0, 0.2363], ["N", 0.1667, 0.1667, 0.2363], ["N", 0.3333, 0.5, 0.2363], ["N", 0.5, 0.8333, 0.2363], ["N", 0.5, 0.3333, 0.2363], ["N", 0.6667, 0.6667, 0.2363], ["N", 0.8333, 1.0, 0.2363], ["N", 0.6667, 0.1667, 0.2363], ["N", 0.8333, 0.5, 0.2363], ["N", 0.0, 0.8333, 0.2363], ["N", 1.0, 0.3333, 0.2363], ["H", 0.3333, 1.0, 0.2581], ["H", 0.1667, 0.1667, 0.2581], ["H", 0.3333, 0.5, 0.2581], ["H", 0.5, 0.8333, 0.2581], ["H", 0.6667, 0.6667, 0.2581], ["H", 0.6667, 0.1667, 0.2581], ["H", 0.8333, 0.5, 0.2581], ["H", 0.0, 0.8333, 0.2581], ["H", 1.0, 0.3333, 0.2581], ["O", 0.5421, 0.8426, 0.8069], ["O", 0.9785, 0.4336, 0.8605], ["O", 0.8207, 0.7889, 0.7], ["Y", 0.3082, 0.7264, 0.7903], ["Si", 0.5642, 0.8045, 0.888], ["Y", 0.0085, 0.3837, 0.9296], ["O", 0.1538, 0.8208, 0.643], ["O", 0.8192, 0.4903, 0.8157], ["Y", 0.3373, 0.5163, 0.6637], ["O", 0.5135, 0.9754, 0.6397], ["O", 0.3984, 0.2746, 0.7455], ["O", 0.1282, 0.513, 0.7739], ["Y", 0.1728, 0.8518, 0.7323], ["Y", 0.1902, 0.6396, 0.8652], ["N", 0.8984, 0.2159, 0.786], ["O", 0.2529, 0.2483, 0.867], ["O", 0.8253, 0.8663, 0.8036], ["Y", 0.5519, 0.2135, 0.7319], ["Y", 0.9625, 0.7341, 0.8041], ["O", 0.2061, 0.1215, 0.9241], ["O", 0.994, 0.7029, 0.759], ["O", 0.9652, 0.9065, 0.8894], ["O", 0.5942, 0.3111, 0.8667], ["N", 0.3607, 0.9116, 0.7622], ["Y", 0.476, 0.3152, 0.6643], ["O", 0.9929, 0.0207, 0.6412], ["O", 0.8126, 0.383, 0.9143], ["Si", 0.0975, 0.166, 0.9376], ["Y", 0.0048, 0.2019, 0.6588], ["Y", 0.6726, 0.6968, 0.664], ["O", 0.33, 0.1328, 0.6406], ["O", 0.8466, 0.6976, 0.6421], ["O", 0.6859, 0.1112, 0.8291], ["Y", 0.3935, 0.2315, 0.8954], ["N", 0.1689, 0.3237, 0.9567], ["O", 0.5207, 0.9962, 0.9625], ["Y", 0.6775, 0.5087, 0.9351], ["Y", 0.8457, 0.601, 0.7241], ["Y", 0.1065, 0.6281, 0.6704], ["N", 0.7912, 0.1449, 0.6451], ["O", 0.5276, 0.5354, 0.9626], ["O", 0.8208, 0.6452, 0.9014], ["Y", 0.8093, 0.4761, 0.8671], ["Y", 0.3418, 0.0764, 0.7976], ["Si", 0.829, 0.7612, 0.8776], ["O", 0.1389, 0.697, 0.8217], ["O", 0.3654, 0.2782, 0.8056], ["O", 0.1132, 0.9691, 0.807], ["O", 0.0065, 0.196, 0.9128], ["O", 0.661, 0.3503, 0.6405], ["N", 0.5043, 0.5106, 0.6426], ["O", 0.189, 0.86, 0.9608], ["Y", 0.9806, 0.3313, 0.7426], ["Y", 0.4314, 0.5222, 0.8548], ["O", 0.5044, 0.764, 0.9206], ["O", 0.4195, 0.7161, 0.8687], ["Y", 0.6589, 0.1759, 0.9346], ["O", 0.9786, 0.0999, 0.8409], ["O", 0.4978, 0.6492, 0.6977], ["O", 0.7415, 0.2045, 0.7362], ["O", 0.3346, 0.0388, 0.8456], ["Y", 0.0852, 0.2971, 0.8659], ["Y", 0.3661, 0.5304, 0.933], ["O", 0.1931, 0.4851, 0.9007], ["Y", 0.7748, 0.3165, 0.6726], ["Y", 0.6034, 0.4102, 0.7976], ["Y", 0.7434, 0.9554, 0.8384], ["Y", 0.6679, 0.0796, 0.7805], ["O", 0.327, 0.3549, 0.6942], ["O", 0.0005, 0.0228, 0.9583], ["O", 0.8486, 0.2322, 0.9616], ["O", 0.6453, 0.9474, 0.6877], ["Y", 0.9862, 0.4255, 0.8102], ["Y", 0.4895, 0.4882, 0.7277], ["Y", 0.2931, 0.4222, 0.7897], ["O", 0.6388, 0.4329, 0.7047], ["O", 0.4837, 0.4528, 0.9056], ["O", 0.465, 0.0758, 0.9084], ["Y", 0.3505, 0.8502, 0.9326], ["O", 0.2088, 0.0125, 0.6986], ["O", 0.5295, 0.5542, 0.814], ["O", 0.6645, 0.9018, 0.7502], ["O", 0.6655, 0.8558, 0.638], ["O", 0.1829, 0.3473, 0.638], ["O", 0.565, 0.2077, 0.7823], ["O", 0.9671, 0.4523, 0.6435], ["O", 0.9416, 0.4574, 0.7051], ["Y", 0.1899, 0.1785, 0.7231], ["O", 0.8882, 0.7166, 0.8501], ["O", 0.2928, 0.6623, 0.6422], ["N", 0.6757, 0.7575, 0.8731], ["O", 0.0073, 0.9919, 0.7449], ["O", 0.1634, 0.7615, 0.9033], ["Y", 0.0305, 0.8291, 0.9281], ["O", 0.2954, 0.7939, 0.6994], ["Y", 0.8289, 0.9719, 0.7196], ["Y", 0.4711, 0.8036, 0.7226], ["Y", 0.1225, 0.0209, 0.8529], ["O", 0.4177, 0.6178, 0.7587], ["O", 0.2945, 0.6524, 0.9608], ["Y", 0.5395, 0.0904, 0.8605], ["Y", 0.0134, 0.8708, 0.6677], ["O", 0.6698, 0.5623, 0.7605], ["O", 0.8585, 0.6743, 0.9599], ["O", 0.5304, 0.1597, 0.6872], ["O", 0.0239, 0.7261, 0.6977], ["O", 0.1461, 0.2723, 0.7598], ["O", 0.6342, 0.972, 0.8821], ["Si", 0.6552, 0.9845, 0.6534], ["Y", 0.9993, 0.0782, 0.7877], ["N", 0.2257, 0.4703, 0.8331], ["Y", 0.6278, 0.7323, 0.7827], ["Y", 0.3532, 0.9767, 0.6673], ["O", 0.6229, 0.3191, 0.9613], ["O", 0.9958, 0.187, 0.7051]]}, "structure_after_r2scan": {"lattice_angstrom": [[9.567, 5.524, 0.0], [-9.567, 5.524, 0.0], [0.0, 0.0, 46.678]], "sites_fractional": [["Ga", 0.9899, 0.4924, 0.6016], ["Ga", 0.1601, 0.826, 0.6025], ["Ga", 0.9968, 0.9986, 0.6011], ["Ga", 0.1663, 0.3339, 0.5991], ["Ga", 0.3248, 0.6621, 0.6032], ["Ga", 0.3302, 0.1601, 0.6026], ["Ga", 0.4958, 0.4988, 0.6035], ["Ga", 0.6628, 0.8313, 0.5971], ["Ga", 0.4975, 0.9957, 0.5997], ["Ga", 0.6626, 0.3348, 0.6011], ["Ga", 0.827, 0.6654, 0.6031], ["Ga", 0.8245, 0.1629, 0.6025], ["N", 0.1586, 0.6605, 0.5881], ["N", 0.3283, 0.9924, 0.5881], ["N", 0.1658, 0.1639, 0.5877], ["N", 0.3321, 0.5015, 0.5873], ["N", 0.4918, 0.8271, 0.5867], ["N", 0.4935, 0.3305, 0.588], ["N", 0.6625, 0.6636, 0.5872], ["N", 0.8318, 0.0012, 0.5869], ["N", 0.6621, 0.1659, 0.5875], ["N", 0.8288, 0.5014, 0.5875], ["N", 0.9967, 0.8314, 0.5883], ["N", 0.9929, 0.3271, 0.5877], ["Ga", 0.1659, 0.6659, 0.5462], ["Ga", 0.3322, 0.999, 0.546], ["Ga", 0.1672, 0.1662, 0.5458], ["Ga", 0.3344, 0.5013, 0.5459], ["Ga", 0.4977, 0.8317, 0.5452], ["Ga", 0.4989, 0.3333, 0.5463], ["Ga", 0.6662, 0.6649, 0.5456], ["Ga", 0.8342, 0.0014, 0.5453], ["Ga", 0.6667, 0.1672, 0.5456], ["Ga", 0.833, 0.5008, 0.5459], ["Ga", 0.9995, 0.8326, 0.5462], ["Ga", 0.9986, 0.3325, 0.5458], ["N", 0.0, 0.5, 0.5317], ["N", 0.1667, 0.8333, 0.5317], ["N", 0.0, 0.0, 0.5317], ["N", 0.1667, 0.3333, 0.5317], ["N", 0.3333, 0.6667, 0.5317], ["N", 0.3333, 0.1667, 0.5317], ["N", 0.5, 0.5, 0.5317], ["N", 0.6667, 0.8333, 0.5317], ["N", 0.5, 0.0, 0.5317], ["N", 0.6667, 0.3333, 0.5317], ["N", 0.8333, 0.6667, 0.5317], ["N", 0.8333, 0.1667, 0.5317], ["Ga", 0.0, 0.5, 0.4898], ["Ga", 0.1667, 0.8333, 0.4898], ["Ga", 0.0, 0.0, 0.4898], ["Ga", 0.1667, 0.3333, 0.4898], ["Ga", 0.3333, 0.6667, 0.4898], ["Ga", 0.3333, 0.1667, 0.4898], ["Ga", 0.5, 0.5, 0.4898], ["Ga", 0.6667, 0.8333, 0.4898], ["Ga", 0.5, 0.0, 0.4898], ["Ga", 0.6667, 0.3333, 0.4898], ["Ga", 0.8333, 0.6667, 0.4898], ["Ga", 0.8333, 0.1667, 0.4898], ["N", 0.1667, 0.6667, 0.4761], ["N", 0.3333, 1.0, 0.4761], ["N", 0.1667, 0.1667, 0.4761], ["N", 0.3333, 0.5, 0.4761], ["N", 0.5, 0.8333, 0.4761], ["N", 0.5, 0.3333, 0.4761], ["N", 0.6667, 0.6667, 0.4761], ["N", 0.8333, 1.0, 0.4761], ["N", 0.6667, 0.1667, 0.4761], ["N", 0.8333, 0.5, 0.4761], ["N", 0.0, 0.8333, 0.4761], ["N", 1.0, 0.3333, 0.4761], ["Ga", 0.1667, 0.6667, 0.4342], ["Ga", 0.3333, 1.0, 0.4342], ["Ga", 0.1667, 0.1667, 0.4342], ["Ga", 0.3333, 0.5, 0.4342], ["Ga", 0.5, 0.8333, 0.4342], ["Ga", 0.5, 0.3333, 0.4342], ["Ga", 0.6667, 0.6667, 0.4342], ["Ga", 0.8333, 1.0, 0.4342], ["Ga", 0.6667, 0.1667, 0.4342], ["Ga", 0.8333, 0.5, 0.4342], ["Ga", 0.0, 0.8333, 0.4342], ["Ga", 1.0, 0.3333, 0.4342], ["N", 0.0, 0.5, 0.4205], ["N", 0.1667, 0.8333, 0.4205], ["N", 0.0, 0.0, 0.4205], ["N", 0.1667, 0.3333, 0.4205], ["N", 0.3333, 0.6667, 0.4205], ["N", 0.3333, 0.1667, 0.4205], ["N", 0.5, 0.5, 0.4205], ["N", 0.6667, 0.8333, 0.4205], ["N", 0.5, 0.0, 0.4205], ["N", 0.6667, 0.3333, 0.4205], ["N", 0.8333, 0.6667, 0.4205], ["N", 0.8333, 0.1667, 0.4205], ["Ga", 0.0, 0.5, 0.3785], ["Ga", 0.1667, 0.8333, 0.3785], ["Ga", 0.0, 0.0, 0.3785], ["Ga", 0.1667, 0.3333, 0.3785], ["Ga", 0.3333, 0.6667, 0.3785], ["Ga", 0.3333, 0.1667, 0.3785], ["Ga", 0.5, 0.5, 0.3785], ["Ga", 0.6667, 0.8333, 0.3785], ["Ga", 0.5, 0.0, 0.3785], ["Ga", 0.6667, 0.3333, 0.3785], ["Ga", 0.8333, 0.6667, 0.3785], ["Ga", 0.8333, 0.1667, 0.3785], ["N", 0.1667, 0.6667, 0.3648], ["N", 0.3333, 1.0, 0.3648], ["N", 0.1667, 0.1667, 0.3648], ["N", 0.3333, 0.5, 0.3648], ["N", 0.5, 0.8333, 0.3648], ["N", 0.5, 0.3333, 0.3648], ["N", 0.6667, 0.6667, 0.3648], ["N", 0.8333, 1.0, 0.3648], ["N", 0.6667, 0.1667, 0.3648], ["N", 0.8333, 0.5, 0.3648], ["N", 0.0, 0.8333, 0.3648], ["N", 1.0, 0.3333, 0.3648], ["H", 0.3333, 1.0, 0.343], ["H", 0.1667, 0.1667, 0.343], ["H", 0.3333, 0.5, 0.343], ["H", 0.5, 0.8333, 0.343], ["H", 0.6667, 0.6667, 0.343], ["H", 0.6667, 0.1667, 0.343], ["H", 0.8333, 0.5, 0.343], ["H", 0.0, 0.8333, 0.343], ["H", 1.0, 0.3333, 0.343], ["Ga", 0.0008, 0.5014, 0.0067], ["Ga", 0.1699, 0.84, 0.9976], ["Ga", 0.003, 0.0049, 0.997], ["Ga", 0.1738, 0.3362, 0.9956], ["Ga", 0.3294, 0.6656, 0.9987], ["Ga", 0.3356, 0.1694, 0.0061], ["Ga", 0.5053, 0.5069, 0.0005], ["Ga", 0.668, 0.836, 0.006], ["Ga", 0.5056, 0.0028, 0.9999], ["Ga", 0.6611, 0.3297, 0.9988], ["Ga", 0.8429, 0.675, 0.9981], ["Ga", 0.8395, 0.1798, 0.997], ["N", 0.1664, 0.6725, 0.0139], ["N", 0.3382, 0.003, 0.0138], ["N", 0.1672, 0.1681, 0.0133], ["N", 0.335, 0.5023, 0.0132], ["N", 0.4984, 0.8315, 0.0139], ["N", 0.501, 0.3377, 0.0147], ["N", 0.6763, 0.6733, 0.0144], ["N", 0.8362, 0.0078, 0.0116], ["N", 0.671, 0.1705, 0.0138], ["N", 0.8307, 0.5, 0.0128], ["N", 0.0052, 0.8418, 0.0129], ["N", 0.0082, 0.3373, 0.0136], ["Ga", 0.1682, 0.6691, 0.0559], ["Ga", 0.3337, 0.9991, 0.0559], ["Ga", 0.1653, 0.1671, 0.0555], ["Ga", 0.3326, 0.4996, 0.0547], ["Ga", 0.4984, 0.8327, 0.056], ["Ga", 0.5011, 0.3348, 0.0563], ["Ga", 0.6682, 0.6665, 0.0561], ["Ga", 0.8356, 0.003, 0.0551], ["Ga", 0.6678, 0.1674, 0.055], ["Ga", 0.8313, 0.4999, 0.0556], ["Ga", 0.001, 0.8349, 0.0546], ["Ga", 0.0014, 0.3322, 0.0556], ["N", 0.0, 0.5, 0.0694], ["N", 0.1667, 0.8333, 0.0694], ["N", 0.0, 0.0, 0.0694], ["N", 0.1667, 0.3333, 0.0694], ["N", 0.3333, 0.6667, 0.0694], ["N", 0.3333, 0.1667, 0.0694], ["N", 0.5, 0.5, 0.0694], ["N", 0.6667, 0.8333, 0.0694], ["N", 0.5, 0.0, 0.0694], ["N", 0.6667, 0.3333, 0.0694], ["N", 0.8333, 0.6667, 0.0694], ["N", 0.8333, 0.1667, 0.0694], ["Ga", 0.0, 0.5, 0.1113], ["Ga", 0.1667, 0.8333, 0.1113], ["Ga", 0.0, 0.0, 0.1113], ["Ga", 0.1667, 0.3333, 0.1113], ["Ga", 0.3333, 0.6667, 0.1113], ["Ga", 0.3333, 0.1667, 0.1113], ["Ga", 0.5, 0.5, 0.1113], ["Ga", 0.6667, 0.8333, 0.1113], ["Ga", 0.5, 0.0, 0.1113], ["Ga", 0.6667, 0.3333, 0.1113], ["Ga", 0.8333, 0.6667, 0.1113], ["Ga", 0.8333, 0.1667, 0.1113], ["N", 0.1667, 0.6667, 0.125], ["N", 0.3333, 1.0, 0.125], ["N", 0.1667, 0.1667, 0.125], ["N", 0.3333, 0.5, 0.125], ["N", 0.5, 0.8333, 0.125], ["N", 0.5, 0.3333, 0.125], ["N", 0.6667, 0.6667, 0.125], ["N", 0.8333, 1.0, 0.125], ["N", 0.6667, 0.1667, 0.125], ["N", 0.8333, 0.5, 0.125], ["N", 0.0, 0.8333, 0.125], ["N", 1.0, 0.3333, 0.125], ["Ga", 0.1667, 0.6667, 0.1669], ["Ga", 0.3333, 1.0, 0.1669], ["Ga", 0.1667, 0.1667, 0.1669], ["Ga", 0.3333, 0.5, 0.1669], ["Ga", 0.5, 0.8333, 0.1669], ["Ga", 0.5, 0.3333, 0.1669], ["Ga", 0.6667, 0.6667, 0.1669], ["Ga", 0.8333, 1.0, 0.1669], ["Ga", 0.6667, 0.1667, 0.1669], ["Ga", 0.8333, 0.5, 0.1669], ["Ga", 0.0, 0.8333, 0.1669], ["Ga", 1.0, 0.3333, 0.1669], ["N", 0.0, 0.5, 0.1806], ["N", 0.1667, 0.8333, 0.1806], ["N", 0.0, 0.0, 0.1806], ["N", 0.1667, 0.3333, 0.1806], ["N", 0.3333, 0.6667, 0.1806], ["N", 0.3333, 0.1667, 0.1806], ["N", 0.5, 0.5, 0.1806], ["N", 0.6667, 0.8333, 0.1806], ["N", 0.5, 0.0, 0.1806], ["N", 0.6667, 0.3333, 0.1806], ["N", 0.8333, 0.6667, 0.1806], ["N", 0.8333, 0.1667, 0.1806], ["Ga", 0.0, 0.5, 0.2226], ["Ga", 0.1667, 0.8333, 0.2226], ["Ga", 0.0, 0.0, 0.2226], ["Ga", 0.1667, 0.3333, 0.2226], ["Ga", 0.3333, 0.6667, 0.2226], ["Ga", 0.3333, 0.1667, 0.2226], ["Ga", 0.5, 0.5, 0.2226], ["Ga", 0.6667, 0.8333, 0.2226], ["Ga", 0.5, 0.0, 0.2226], ["Ga", 0.6667, 0.3333, 0.2226], ["Ga", 0.8333, 0.6667, 0.2226], ["Ga", 0.8333, 0.1667, 0.2226], ["N", 0.1667, 0.6667, 0.2363], ["N", 0.3333, 1.0, 0.2363], ["N", 0.1667, 0.1667, 0.2363], ["N", 0.3333, 0.5, 0.2363], ["N", 0.5, 0.8333, 0.2363], ["N", 0.5, 0.3333, 0.2363], ["N", 0.6667, 0.6667, 0.2363], ["N", 0.8333, 1.0, 0.2363], ["N", 0.6667, 0.1667, 0.2363], ["N", 0.8333, 0.5, 0.2363], ["N", 0.0, 0.8333, 0.2363], ["N", 1.0, 0.3333, 0.2363], ["H", 0.3333, 1.0, 0.2581], ["H", 0.1667, 0.1667, 0.2581], ["H", 0.3333, 0.5, 0.2581], ["H", 0.5, 0.8333, 0.2581], ["H", 0.6667, 0.6667, 0.2581], ["H", 0.6667, 0.1667, 0.2581], ["H", 0.8333, 0.5, 0.2581], ["H", 0.0, 0.8333, 0.2581], ["H", 1.0, 0.3333, 0.2581], ["O", 0.5883, 0.8758, 0.8122], ["O", 0.983, 0.414, 0.8695], ["O", 0.8113, 0.7932, 0.7009], ["Y", 0.2792, 0.6918, 0.7935], ["Si", 0.5767, 0.814, 0.8879], ["Y", 0.0068, 0.3795, 0.9239], ["O", 0.1521, 0.8141, 0.6431], ["O", 0.8228, 0.4594, 0.8163], ["Y", 0.3246, 0.495, 0.6667], ["O", 0.514, 0.9754, 0.6399], ["O", 0.3833, 0.1989, 0.7438], ["O", 0.103, 0.4899, 0.7779], ["Y", 0.1528, 0.8133, 0.7315], ["Y", 0.1928, 0.6268, 0.8667], ["N", 0.9185, 0.1875, 0.7826], ["O", 0.2848, 0.2515, 0.866], ["O", 0.8329, 0.8498, 0.8055], ["Y", 0.5863, 0.2287, 0.7317], ["Y", 0.9584, 0.7061, 0.8062], ["O", 0.2102, 0.1202, 0.9226], ["O", 0.9705, 0.6858, 0.76], ["O", 0.9842, 0.8929, 0.8798], ["O", 0.5905, 0.3085, 0.8597], ["N", 0.3351, 0.8616, 0.7617], ["Y", 0.4902, 0.3168, 0.6664], ["O", 0.9986, 0.0079, 0.6411], ["O", 0.7963, 0.3792, 0.9141], ["Si", 0.1049, 0.1662, 0.9376], ["Y", 0.0064, 0.1833, 0.6608], ["Y", 0.6528, 0.7011, 0.6669], ["O", 0.3427, 0.1359, 0.6415], ["O", 0.8204, 0.6921, 0.642], ["O", 0.7497, 0.1561, 0.8314], ["Y", 0.4121, 0.2393, 0.8977], ["N", 0.1787, 0.3237, 0.956], ["O", 0.5199, 0.9951, 0.9619], ["Y", 0.6914, 0.5117, 0.9355], ["Y", 0.8108, 0.6263, 0.7281], ["Y", 0.1099, 0.6155, 0.6704], ["N", 0.7967, 0.1406, 0.645], ["O", 0.5389, 0.5367, 0.963], ["O", 0.8338, 0.6515, 0.902], ["Y", 0.8097, 0.4606, 0.8676], ["Y", 0.3472, 0.0569, 0.7878], ["Si", 0.8306, 0.7489, 0.8753], ["O", 0.1276, 0.6811, 0.8263], ["O", 0.3512, 0.2488, 0.803], ["O", 0.1219, 0.942, 0.8049], ["O", 0.0122, 0.1902, 0.9123], ["O", 0.665, 0.3458, 0.6401], ["N", 0.4964, 0.5059, 0.644], ["O", 0.1924, 0.8619, 0.9595], ["Y", 0.0053, 0.326, 0.742], ["Y", 0.4449, 0.5325, 0.8598], ["O", 0.5161, 0.7712, 0.9205], ["O", 0.4292, 0.729, 0.869], ["Y", 0.6593, 0.17, 0.9342], ["O", 0.018, 0.1111, 0.8376], ["O", 0.4777, 0.6185, 0.7038], ["O", 0.7542, 0.1734, 0.7349], ["O", 0.3611, 0.022, 0.8363], ["Y", 0.11, 0.2895, 0.8674], ["Y", 0.3768, 0.5342, 0.9346], ["O", 0.2165, 0.4817, 0.9011], ["Y", 0.7958, 0.322, 0.6701], ["Y", 0.5938, 0.3828, 0.806], ["Y", 0.7771, 0.9701, 0.8404], ["Y", 0.6869, 0.0717, 0.7817], ["O", 0.3241, 0.3273, 0.6942], ["O", 0.0058, 0.0224, 0.9577], ["O", 0.8558, 0.2374, 0.9599], ["O", 0.642, 0.9288, 0.6867], ["Y", 0.9614, 0.368, 0.8139], ["Y", 0.4414, 0.4456, 0.734], ["Y", 0.2891, 0.4035, 0.7956], ["O", 0.6385, 0.4295, 0.7085], ["O", 0.501, 0.4615, 0.9058], ["O", 0.4749, 0.0771, 0.9048], ["Y", 0.3532, 0.8462, 0.9319], ["O", 0.1857, 0.9716, 0.6974], ["O", 0.5149, 0.5307, 0.8177], ["O", 0.651, 0.878, 0.7532], ["O", 0.664, 0.8546, 0.6367], ["O", 0.1695, 0.3414, 0.6384], ["O", 0.5787, 0.197, 0.7826], ["O", 0.9609, 0.4658, 0.6405], ["O", 0.9905, 0.4237, 0.6983], ["Y", 0.1838, 0.1432, 0.7217], ["O", 0.84, 0.6617, 0.8483], ["O", 0.2975, 0.6497, 0.6425], ["N", 0.6845, 0.7616, 0.8732], ["O", 0.0, 0.9736, 0.7446], ["O", 0.1654, 0.7549, 0.9038], ["Y", 0.0375, 0.8329, 0.9256], ["O", 0.2882, 0.7762, 0.6997], ["Y", 0.8153, 0.9795, 0.7222], ["Y", 0.4503, 0.7786, 0.7287], ["Y", 0.1688, 0.0297, 0.8477], ["O", 0.4044, 0.6075, 0.7663], ["O", 0.3017, 0.656, 0.9605], ["Y", 0.5562, 0.0894, 0.8565], ["Y", 0.9954, 0.8431, 0.6682], ["O", 0.6364, 0.5336, 0.7645], ["O", 0.8686, 0.6791, 0.9597], ["O", 0.5365, 0.155, 0.6883], ["O", 0.9879, 0.6808, 0.6983], ["O", 0.2022, 0.3089, 0.7525], ["O", 0.653, 0.9817, 0.8815], ["Si", 0.655, 0.9816, 0.6534], ["Y", 0.0044, 0.0438, 0.7879], ["N", 0.2303, 0.4704, 0.8363], ["Y", 0.6213, 0.7207, 0.7883], ["Y", 0.3515, 0.9719, 0.669], ["O", 0.6182, 0.3118, 0.9607], ["O", 0.0009, 0.1643, 0.706]]}, "definitions": "The barrier for holes is the channel's valence edge less the insulator's, and that for electrons is the insulator's conduction edge less the channel's. By our own rule, the glass's valence edge passes over one filled level for every 20 anions, which in oxides usually puts it 0.2 to 0.7 eV under the highest, and with nitrogen can put it further. Its conduction edge passes over up to as many empty levels that are spread over fewer than ten atoms.", "run_times": ["r²SCAN and HSE06 on the channel's crystal (4 atoms): 11 s on 16 vCPUs (Intel Xeon).", "melt, quench and vibrations of the glass with PET-MAD, 6 runs (99 atoms): 2,158 to 2,741 s each on 4 vCPUs (AMD EPYC).", "r²SCAN relaxation of the glass in the DFT code, 6 runs (99 atoms): 175 to 504 s each on 16 vCPUs (AMD EPYC, Intel Xeon).", "levels of the glass in the DFT code, once with HSE06 and twice with dielectric-dependent PBE0, 6 runs (99 atoms): 181 to 263 s each on 16 vCPUs (AMD EPYC).", "melt and quench of the insulator on the channel with PET-MAD, 10 runs (283 atoms): 1,406 to 5,101 s each on 16 vCPUs (AMD EPYC).", "r²SCAN relaxation of the stack in the DFT code, 10 runs (373 atoms): 335 to 812 s each on 16 vCPUs (AMD EPYC, Intel Xeon)."]}